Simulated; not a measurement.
{"formula": "TmAcWO6", "space_group": "P312", "property": "point defect", "of": {"defect": "W on Tm's site"}, "method": {"name": "HSE06 supercell at one k-point, with the atoms held where r²SCAN left them after a search in PBEsol, and corrected for its size", "program": "VASP 6.6.1, with our DFT code for the band gap and the permittivities, and pydefect 0.10.1 for the correction", "known_error": "This sort of defect wasn't checked systematically, but donors' levels deeper than 0.1 eV were 0.3 eV from measured ones on average, and anion vacancies' 0.5 eV."}, "notes": ["Charges from +3 to −3 were calculated, in a supercell of 54 atoms whose images lie 9.5 Å apart. There, at one mean-value k-point, away from Γ, VASP relaxed 30 defect structures with PBEsol, and then, with r²SCAN, the best at each charge that the defect held. A relaxation stops, often at its first step in the second functional, once it is predicted to gain under 4 meV more in the first or 8 meV in the second, and that gain is counted. One that runs out of steps may have up to 50 meV left. The size correction (after Kumagai and Oba) uses a static permittivity of 22 to 23 by axis.", "Where W has a partly filled d or f shell, its levels are less sure, since its structures and spins come from semilocal functionals, and a hybrid too can misplace such a shell.", "Each charge's spin was chosen at a k-point that splits degenerate levels, and in PBEsol unless another came close there, so a higher one may be the true one. Only the nearest neighbours are listed, so longer bonds may be left out.", "The remaining notes are on the crystal's structure and ground state.", "Tm is calculated as trivalent, with its 4f electrons held in the core, so their moment and levels are left out. Its PAW file is pslibrary's, regenerated with an added f projector that was set by agreement with VASP.", "Tm's empty 4f level may really lie below the conduction band, and narrow the gap.", "The gap in r²SCAN is usually too narrow, unless a real 4f level lies inside it.", "With spin–orbit coupling a gap in r²SCAN is usually too narrow, so it needn't be nearer the real one than the gap without.", "The ground state's values with spin–orbit coupling are our DFT code's without it, plus the changes that VASP finds in r²SCAN, since our DFT code can't add it with our PAW files that hold 4f electrons in the core."], "caution": "Some of these results are doubtful; see the notes after them.", "values": {"host_band_gap_eV": 4.68, "stable_charges": [3, 2, 1, 0, -1, -2], "transition_levels": [{"charges": "+3/+2", "above_valence_band_eV": 2.89, "below_conduction_band_eV": 1.79}, {"charges": "+2/+1", "above_valence_band_eV": 3.25, "below_conduction_band_eV": 1.43}, {"charges": "+1/0", "above_valence_band_eV": 3.73, "below_conduction_band_eV": 0.94}, {"charges": "0/-1", "above_valence_band_eV": 4.17, "below_conduction_band_eV": 0.51}, {"charges": "-1/-2", "above_valence_band_eV": 4.35, "below_conduction_band_eV": 0.33}]}, "structure": {"cell": {"a": 5.498, "c": 5.224}, "sites": [["Tm", "1a", 0, 0, 0], ["Ac", "1d", "1/3", "2/3", 0.5], ["W", "1e", "2/3", "1/3", 0], ["O", "6l", 0.3692, 0.0546, 0.7906]], "relaxed_in": "r²SCAN", "starting_structure": "a calculated one from the Alexandria database"}, "ground_state": {"method": "r²SCAN", "program": "our DFT code", "energy_above_hull_meV_per_atom": 65, "magnetic_order_without_4f_moments": "none"}, "notes_on_the_results": {"notes": ["VASP then ran HSE06 on seven of the defect's structures and on the perfect cell, with the atoms held. Those are the states that were stable in r²SCAN or might become so, with any other spin that lay lowest in PBEsol but that neither of the two could hold, and the hybrid hasn't tested any other charge. The valence-band top is the perfect cell's highest level, moved by r²SCAN's step from its k-point to the true top, and the gap of 4.7 eV is HSE06's by our DFT code. These values leave out spin–orbit coupling, which narrows the ground state's gap by 0.13 eV. The 4f electrons of Tm are held in the core, so any band edge, level or trapping that they would bring is left out.", "As the Fermi level rises through the gap, the defect's charge goes from +3 to +2, then +1, then 0, then −1, then −2. (+3/+2) lies 2.89 eV above the valence-band top and 1.79 eV below the conduction-band bottom. (+2/+1) lies 3.25 eV above the valence-band top and 1.43 eV below the conduction-band bottom. (+1/0) lies 3.73 eV above the valence-band top and 0.94 eV below the conduction-band bottom. (0/−1) lies 4.17 eV above the valence-band top and 0.51 eV below the conduction-band bottom. (−1/−2) lies 4.35 eV above the valence-band top and 0.33 eV below the conduction-band bottom.", "Counting from the valence-band top, the study from r²SCAN's energies, in the same gap, has (+3/+2) at 2.98 eV; (+2/+1) at 3.23 eV; (+1/0) at 3.68 eV; (0/−1) at 4.09 eV; (−1/−2) at 4.40 eV.", "At a charge of +3, it has 6 O at 1.93 Å, where Tm had 6 O at 2.19 Å. At a charge of +2, with one unpaired electron and 77% of the atoms' spin on one W, it has 6 O at 1.91 to 2.05 Å, where Tm had 6 O at 2.19 Å. At a charge of +1, it has 6 O at 1.90 to 2.16 Å, where Tm had 6 O at 2.19 Å, and lies 0.3 Å off the site. At a charge of 0, with one unpaired electron and 49% of the atoms' spin on one W, it has 6 O at 1.96 to 2.16 Å, where Tm had 6 O at 2.19 Å, and lies 0.3 Å off the site. At a charge of −1, it has 6 O at 1.97 to 2.18 Å, where Tm had 6 O at 2.19 Å, and lies 0.3 Å off the site.", "At a charge of −2, HSE06 leaves a force of 1.1 eV/Å, net of any in the perfect cell, on an atom, so that state might gain up to some tenths of an eV by relaxing.", "The charge −1 is stable by only 0.09 eV, which is within this method's error, so it may not be stable at all. In the study in r²SCAN, the last electron at a charge of −1 and −2 is bound hardly more deeply, if at all, than one that traps itself in the perfect crystal, which gains 0.66 eV with its self-interaction avoided. So it may belong or pass to the host, and those charges may not be stable. In such a compound of W, HSE06's gap may be too wide as well as too narrow, and the levels' depths err with it.", "The remaining notes are on the crystal's structure and ground state.", "The ground state's band edges weren't searched for again with spin–orbit coupling, so its gap with that may be too wide."]}, "run_times": {"this_property": ["Our DFT code, r²SCAN single point (9 atoms, 81 k-points): 8 s on 4 vCPUs (Intel Xeon).", "Our DFT code, HSE06 single point with band energies (9 atoms, 4×4×4 k-mesh, bands at 1 k-point): 1.9 min on 16 vCPUs (Intel Xeon).", "Our DFT code, r²SCAN single point with band energies (9 atoms, 150 k-points, bands at 4 k-points): 15 s on 4 vCPUs (Intel Xeon).", "Our DFT code, r²SCAN DFPT Γ-point phonons, permittivity and Born charges with their ground state (9 atoms, 81 k-points, 160-point k-mesh for the field's response in a reduced basis, 432-point k-mesh for the sum of the electric susceptibility): 3.6 min on 16 vCPUs (Intel Xeon).", "pydefect, finite-size charge corrections, 41 runs: 2 to 4 s each on 4 vCPUs, summing to 1.9 min.", "Its runs, timed or not, include those on the perfect crystal, and the semilocal search for the defect's structures."]}}